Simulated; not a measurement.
{"formula": "YSc2Pt", "space_group": "Immm", "property": "electric field gradients and quadrupole couplings", "method": {"name": "r²SCAN", "program": "dft", "known_error": "These runs use's own PAW data, which differ from the ground state's."}, "notes": ["The gradients are for atoms at rest. Vzz is the tensor's principal value of largest size. A coupling is the size of eQVzz/h, for the isotope's tabulated quadrupole moment Q (Stone, IAEA, INDC(NDS)-0833, 2021).", "Spin–orbit coupling is left out, which can move the gradients at and beside Pt. In our tests it moved some heavy elements' by next to nothing, and Bi's in Bi₂Se₃ by over half.", "We haven't compared a gradient at Pt with measurement, so the known error doesn't cover it."], "caution": "Some of these results are doubtful; see the notes after them.", "structure": {"cell": {"a": 3.469, "b": 5.04, "c": 10.574}, "sites": [["Y", "2a", 0, 0, 0], ["Sc", "4j", 0.5, 0, 0.2978], ["Pt", "2c", 0.5, 0.5, 0]], "relaxed_in": "r²SCAN", "starting_structure": "a calculated one from the Alexandria database"}, "values": {"sites": {"Y": {"Vzz_1e21_V_per_m2": -5.57, "asymmetry": 0.07}, "Sc": {"Vzz_1e21_V_per_m2": 3.82, "asymmetry": 0.44, "isotope": "45Sc", "quadrupole_coupling_size_MHz": 20.3, "highest_NQR_line_MHz": 4.26}, "Pt": {"Vzz_1e21_V_per_m2": -18.1, "asymmetry": 0.21, "Vzz_axis": "along b"}}}, "ground_state": {"method": "r²SCAN", "program": "dft", "energy_above_hull_meV_per_atom": 102, "magnetic_order": null}, "notes_on_the_results": {"notes": ["By Löwdin's projections in the DFT code, Pt's d orbitals hold 8.99 electrons, and dxy + dx²−y² − (dxz + dyz)/2 − dz² is 0.00, with z along the axis of Vzz. These counts move charge from anions to cations, so they compare only between sites with like neighbours, and to about 0.03 electron. A positive imbalance makes Vzz more positive, but uneven p orbitals, which aren't counted, often outweigh it.", "The gradient at Pt is what is left of large parts that cancel.", "At Y and Sc, a coarser mesh of k-points may change the gradient by up to a quarter, or by 0.04 × 10²¹ V/m² where it is small."]}, "run_times": {"this_property": ["r²SCAN single point with electric field gradients (4 atoms, 11,664 k-points): 98 s on 4 vCPUs (Intel Xeon).", "r²SCAN single point with electric field gradients on a coarser k-mesh as a check (4 atoms, 4,096 k-points): 89 s on 4 vCPUs (Intel Xeon).", "r²SCAN single point (4 atoms, 2,560 k-points): 63 s on 4 vCPUs (Intel Xeon).", "Together these used 17 vCPU-minutes."]}}